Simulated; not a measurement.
{"formula": "CuMoTeO6", "space_group": "P-42_1m", "property": "lattice thermal conductivity", "of": {"temperature_K": 300}, "method": {"name": "harmonic phonons by finite displacements in r²SCAN+rVV10", "program": "Our DFT code for the forces and phonopy 4.13 for the interpolation, with our own scripts for the force constants and sums", "known_error": "In our tests of r²SCAN, 11 of 136 crystals with a measured structure had an imaginary mode, and in 7 crystals whose lowest mode was at 20i to 73i cm⁻¹, VASP's lay within 9 cm⁻¹ of it."}, "notes": ["The values leave out spin–orbit coupling.", "The remaining notes are on the crystal's structure and ground state.", "r²SCAN binds monovalent Cu in oxides too weakly against divalent Cu and the metal, by about 0.1 eV for each Cu atom in our test against measurement. So it makes Cu₂O unstable against CuO and Cu, though the real one is stable.", "Without a U, the gap in r²SCAN+rVV10 of a compound with moments on an open d shell can be several times too narrow.", "r²SCAN+rVV10 can choose the wrong magnetic order, or give one to a crystal that really has none."], "caution": "Some of these results are doubtful; see the notes after them.", "values": {"conductivity_W_per_m_K": null}, "structure": {"cell": {"a": 5.132, "c": 8.762}, "sites": [["Cu", "2a", 0, 0, 0], ["Mo", "2c", 0, 0.5, 0.3166], ["Te", "2c", 0, 0.5, 0.7584], ["O", "4e", 0.191, 0.691, 0.4317], ["O", "4e", 0.2827, 0.7827, 0.792], ["O", "4e", 0.3032, 0.8032, 0.0948]], "relaxed_in": "r²SCAN+rVV10", "starting_structure": "a calculated one from the Open Quantum Materials Database"}, "ground_state": {"method": "r²SCAN+rVV10", "program": "our DFT code", "energy_above_hull_meV_per_atom": 64, "magnetic_order": "ferromagnetic", "kind_of_order_is_decided_in_this_method": false}, "notes_on_the_results": {"notes": ["No conductivity was calculated, since the Boltzmann equation needs every phonon to be real.", "There are imaginary modes at 6 of the 6 wavevectors that were calculated. The lowest calculated mode is 95i cm⁻¹ at Γ. It has 77% of its kinetic energy on Cu and 23% on O. Cu moves furthest. So the crystal would distort at 0 K, unless zero-point motion prevents it. Heat can make such a structure stable, which harmonic phonons can't show.", "The remaining notes are on the crystal's structure and ground state.", "The magnetic order is undecided, since the lowest states are too close to rank with confidence."]}, "run_times": {"this_property": ["Our DFT code, r²SCAN+rVV10 single point, 74 runs (spin-polarised): from 38 s (18 atoms, 256 k-points) to 5.5 min (36 atoms, 128 k-points) on 16 vCPUs, summing to 3.6 h.", "Our DFT code, PBEsol+U single point, 4 runs (18 atoms, spin-polarised): from 16 s (36 k-points, light settings) to 22 s (75 k-points) on 4 vCPUs (Intel Xeon), summing to 75 s.", "Our DFT code, PBEsol+U search for the lowest filling of the orbitals, 2 runs (18 atoms, 18 k-points, spin-polarised, light settings): 20 to 71 s each on 4 vCPUs (Intel Xeon).", "Our DFT code, PBEsol+U relaxation, 2 runs (18 atoms, spin-polarised): 14 s (75 k-points, 9 steps) and 23 s (150 k-points, 2 steps) on 16 vCPUs.", "Our DFT code, PBEsol+U single point with band energies (18 atoms, 150 k-points, bands at 49 k-points, spin-polarised): 29 s on 16 vCPUs (Intel Xeon).", "Our DFT code, PBEsol+U single point with band energies (18 atoms, 150 k-points, bands at 20 k-points, spin-polarised): 62 s on 4 vCPUs (Intel Xeon).", "Our DFT code, PBEsol+U DFPT permittivity and Born charges with their ground state (18 atoms, 100 k-points, further k-points of its own for the field's response, spin-polarised): 87 s on 16 vCPUs (Intel Xeon).", "phonopy, phonon spectrum and thermal properties from given force constants (18 atoms): 4 s on 4 vCPUs (AMD EPYC).", "phonopy, phonon density of states from given force constants (18 atoms): 2 s on 4 vCPUs (AMD EPYC).", "Together these used 59 vCPU-hours."]}}